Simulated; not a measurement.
{"formula": "Bi2Te3", "space_group": "P-3m1", "property": "relaxed structure and formation energy", "method": {"name": "r²SCAN+rVV10", "program": "dft", "known_error": "On layered crystals in our tests, it missed measured formation enthalpies by 0.08 eV per atom and volumes by 1.9% on average. Its competing phases and elements may have used any of our builds. Put on one zero, their energies agreed within 0.13 meV per atom in nine of ten, but about one magnetic run in fifty ended in another state."}, "notes": ["A learned potential took the relaxation's first steps, and DFT finished it. No distortion of lower symmetry was looked for, except any that an order of spins or orbitals brings, so the crystal may be unstable against one.", "The values with spin–orbit coupling rest on a further run, with no atom moved. All the others leave it out. In our tests on four compounds of Pb, formation energies lay 0.12 eV per atom below measured enthalpies on average without the coupling, and 0.03 below with it.", "The hull is built from a list of measured and predicted phases of these elements, in the same method. Most of those were relaxed by a learned potential and then loosely by DFT, which in a few left the potential's cell as it was.", "Without spin–orbit coupling, which lowers free atoms of Tl, Pb, Bi and Po, the cohesive energy is too high.", "A label such as Te1 counts that element's sites, in the structure's order.", "The formation energy is relative to rhombohedral Bi and trigonal Te.", "Its two gaps alone don't show whether spin–orbit coupling has inverted the bands.", "Without spin–orbit coupling, the gap in r²SCAN+rVV10 of a compound of Pb, Bi or Po can be far wider than the real one, as it is in PbTe and Bi₂Te₃.", "With spin–orbit coupling a gap in r²SCAN+rVV10 is usually too narrow, unless the bands are inverted, so it needn't be nearer the real one than the gap without."], "structure": {"cell": {"a": 4.376, "c": 10.745}, "sites": [["Bi", "2d", "1/3", "2/3", 0.1907], ["Te", "1a", 0, 0, 0], ["Te", "2d", "1/3", "2/3", 0.6492]], "relaxed_in": "r²SCAN+rVV10", "before_relaxation": {"source": "a calculated one from the Alexandria database", "space_group": "C2/m", "cell": {"a": 7.669, "b": 4.433, "c": 11.038, "beta": 90.49}, "sites": [["Bi", "4i", 0.3355, 0, 0.1865], ["Te", "2a", 0, 0, 0], ["Te", "4i", 0.329, 0, 0.6571]]}}, "values": {"formation_energy_eV_per_atom": -0.266, "energy_above_hull_meV_per_atom": 0, "cohesive_energy_eV_per_atom": 2.79, "band_gap_eV": 0.86, "gap_is_direct": true, "least_direct_gap_eV": 0.86, "density_g_per_cm3": 7.46, "volume_Å3_per_atom": 35.64, "magnetic_order": "none", "formation_energy_with_spin_orbit_eV_per_atom": -0.186, "band_gap_with_spin_orbit_eV": 0.1, "least_direct_gap_with_spin_orbit_eV": 0.12, "dimensions_of_bonding": 2, "is_polar": false, "nearest_neighbours_Å": {"Bi–Te": 3.06}, "neighbours": {"Bi": "6 Te (3 at 3.06 and 3 at 3.25 Å) [BiTe₆ octahedron, angles 85 to 92°]", "Te1": "6 Bi at 3.25 Å", "Te2": "3 Bi at 3.06 Å"}, "lowest_mixture_of_other_formulas": [{"formula": "BiTe2", "space_group": "C2/m", "share_of_atoms": 0.514, "formation_energy_eV_per_atom": -0.176, "structure_is_by_analogy": true}, {"formula": "Bi8Te9", "space_group": "R-3m", "share_of_atoms": 0.486, "formation_energy_eV_per_atom": -0.239, "structure_is_from": "the Materials Project"}], "energy_above_that_mixture_meV_per_atom": -59}, "measured": ["Measured on Bi2Te3 (R-3m): band gap 0.13 eV (298 K).", "Measured on Bi2Te3 (R-3m): band gap 0.14 eV (300 K, optical absorption).", "Measured on Bi2Te3 (R-3m): cohesive energy 2.34 eV per atom (heats of formation).", "Measured on Bi2Te3 (tellurobismuthite, R-3m): density 7.815 g/cm³.", "Measured on Bi2Te3 (tellurobismuthite, Bi2Te2S type, R-3m): density 7.862 g/cm³ (298 K, X-ray diffraction).", "Measured on Bi2Te3 (R-3m): density 7.5 g/cm³ (solid at its melting point).", "Measured on Bi2Te3 (rhombohedral, R-3m): formation enthalpy -18.7 kcal/mol (298 K).", "Measured on Bi2Te3 (R-3m): formation enthalpy -77.4 kJ/mol (298 K).", "Measured on Bi2Te3 (R-3m): smallest direct gap 0.18 eV.", "Measured on Bi2Te3 (R-3m): volume 33.95 Å³/atom (diffraction).", "Measured on Bi2Te3 (R-3m): volume 33.87 Å³/atom (diffraction)."], "notes_on_the_results": {"notes": ["The crystal's relaxation began in space group C2/m with 5 atoms in the primitive cell, and ended within 0.03 Å of the higher symmetry of space group P-3m1.", "Through its 6 Te, Bi shares edges with 9 Bi, and corners with 3 Bi (Bi–Te–Bi 180°).", "The strongest bonds, judged by their lengths, form layers, and the shortest contact between those is Te–Te at 4.08 Å.", "Another structure of this formula, a measured one (COD 9012064) in space group R-3m, lies 2 meV per atom below the crystal, which counts as a tie, and has nearly the same volume.", "No moments survive from a start with parallel spins.", "The band gap is direct, at Γ."]}, "run_times": {"relaxation_and_ground_state": ["The learned potential PET-MAD, first guess at the structure, which DFT may not use (5 atoms): 12 s on 4 vCPUs (AMD EPYC).", "r²SCAN+rVV10 single point, 2 runs (5 atoms): 6 s (72 k-points) and 9 s (50 k-points, spin-polarised) on 4 vCPUs (AMD EPYC).", "r²SCAN+rVV10 relaxation (5 atoms, 96 k-points, 7 steps): 19 s on 4 vCPUs (AMD EPYC).", "r²SCAN+rVV10 relaxation (5 atoms, 243 k-points, 5 steps): 8 s on 16 vCPUs (AMD EPYC).", "r²SCAN+rVV10 single point with band energies (5 atoms, 120 k-points, bands at 164 k-points): 9 s on 16 vCPUs (AMD EPYC).", "r²SCAN+rVV10 single point with band energies (5 atoms, 120 k-points, bands at 31 k-points): 7 s on 4 vCPUs (AMD EPYC).", "r²SCAN+rVV10+SOC single point with band energies, 2 runs (5 atoms, 72 k-points): 8 s (bands at 12 k-points) and 13 s (with a search for the band edges over many further k-points) on 16 vCPUs (AMD EPYC).", "Together these used 14 vCPU-minutes."]}}